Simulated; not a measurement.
{"formula": "SrBi2O4", "space_group": "C2/m", "property": "large polarons", "method": {"name": "r²SCAN+rVV10, by Fröhlich's model and Feynman's solution of it, from the band masses, the Born charges and the vibrations at Γ, with the response to a field in r²SCAN", "program": "dft", "known_error": "In our tests on six simple semiconductors and halides, the electrons' coupling lay within 20% of the value that follows from measurements in five (listed by Devreese, arXiv:cond-mat/0004497) and was half of it in CuCl (whose measured phonon we took from memory), and holes, edges of d or f bands and compounds of Pb, Bi or Po weren't tested."}, "notes": ["Spin–orbit coupling is left out. Where the edge is made of the p, d or f levels of Bi, it can change a mass severalfold, and the other values change with the mass.", "Masses are in electron masses, at the polar phonons' energy from each band edge, and α is the Fröhlich coupling. The model leaves out short-range forces, which can trap a carrier whatever its α.", "Here k is in the reciprocal vectors of the cell that is given.", "The remaining notes are on the crystal's structure and ground state.", "Without spin–orbit coupling, a wide gap in r²SCAN+rVV10 of an oxide of Bi is typically within about 10% of the measured edge of absorption.", "With spin–orbit coupling a gap in r²SCAN+rVV10 is usually too narrow, so it needn't be nearer the real one than the gap without."], "values": {"electron_frohlich_coupling": 1.75, "electron_polaron_binding_meV": 93, "electron_polaron_mass_m_e": 0.7, "hole_frohlich_coupling": null, "hole_polaron_binding_meV": null, "hole_polaron_mass_m_e": null, "mean_longitudinal_polar_phonon_meV": 53}, "structure": {"cell": {"a": 19.22, "b": 4.328, "c": 5.991, "beta": 93.55}, "sites": [["Sr", "4i", 0.2349, 0, 0.2605], ["Bi", "4i", 0.101, 0, 0.812], ["Bi", "4i", 0.4248, 0, 0.7258], ["O", "4i", 0.0914, 0, 0.1713], ["O", "4i", 0.2056, 0, 0.8501], ["O", "4i", 0.3268, 0, 0.5764], ["O", "4i", 0.4057, 0, 0.074]], "relaxed_in": "r²SCAN+rVV10", "starting_structure": "a calculated one from the Materials Project"}, "ground_state": {"method": "r²SCAN+rVV10", "program": "dft", "energy_above_hull_meV_per_atom": 0, "magnetic_order": "none"}, "notes_on_the_results": {"notes": ["ε∞ is 4.66 and ε₀ is 15.1, and 1/ε∞ − 1/ε₀, as a mean over directions, is 0.143. The longitudinal polar modes that screen most lie between 31 and 82 meV.", "Electrons, at a point near k = (0.02, 0.32, 0.49): the conductivity mass is 0.46, and α uses ⟨√m⟩² = 0.56. Summed over the polar modes, α is 1.75, and with a mean phonon of 52 meV the length √(ħ/2mω) is 11.4 Å. The polaron is bound by 93.2 meV, and its mass is 0.70. With the band's anisotropy, the coupling is taken to add to the polaron's mass as α = 2.18 would in a round band. By direction and band, the masses run from about 0.25 to 2.8 or more, so one mass stands for them only roughly.", "Holes, at Γ: the conductivity mass is 1.8, and α uses ⟨√m⟩² = 2.6. Summed over the polar modes, α is 3.73, and with a mean phonon of 53 meV the length √(ħ/2mω) is 5.3 Å. The polaron is bound by 209 meV, and its mass is 5.9. With the band's anisotropy, the coupling is taken to add to the polaron's mass as α = 4.64 would in a round band. By direction and band, the masses run from about 0.96 to 19 or more, so one mass stands for them only roughly. So heavy a carrier, with so short a length, may really be a small polaron, which this model doesn't describe. None of these numbers for the holes counts as a value, since in r²SCAN+rVV10 another valley, or a flat stretch of the band, lies within 0.05 eV of their edge, and the model leaves that out."]}, "run_times": {"this_property": ["r²SCAN+rVV10 finite-difference Γ-point phonons with their ground state (14 atoms, 36 k-points): 7.7 min on 16 vCPUs (AMD EPYC).", "r²SCAN DFPT permittivity and Born charges with their ground state (14 atoms, 36 k-points, 240-point k-mesh for the field's response in a reduced basis): 1.7 min on 16 vCPUs (AMD EPYC).", "r²SCAN+rVV10 single point with band energies, 2 runs (14 atoms, 36 k-points): 11 s (bands at 105 k-points) and 18 s (bands at 393 k-points) on 16 vCPUs (AMD EPYC).", "r²SCAN+rVV10 single point with band energies, 4 runs (14 atoms, 36 k-points): from 7 s (bands at 1 k-point) to 25 s (bands at 26 k-points) on 4 vCPUs (AMD EPYC), summing to 51 s.", "Together these used 2.7 vCPU-hours."]}}